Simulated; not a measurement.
{"formula": "Ca2LaTaO6", "space_group": "R-3", "property": "spin–orbit splittings at the band edges", "method": {"name": "r²SCAN with spin–orbit coupling", "program": "dft", "known_error": "In our tests on 11 semiconductors with no atom heavier than tellurium, r²SCAN's split-off energies were typically 5% under the measured ones (in Carrier and Wei, arXiv:cond-mat/0403409), while its gaps are usually too narrow, and its spin splittings have had only one test against measurement (Sakano et al., arXiv:1205.3005)."}, "notes": ["The bands, and so the gap, were made self-consistent with spin–orbit coupling, with no atom moved.", "The crystal has an inversion, which with time reversal keeps every level twofold, so no band's spins are split.", "Coordinates of k are in the reciprocal axes of the conventional cell.", "The remaining notes are on the crystal's structure and ground state.", "In a wide-gap oxide of Ti, V, Nb, Ta, Mo or W, the gap in r²SCAN is typically 0 to 15% below the measured edge of absorption, by our tests."], "structure": {"cell": {"a": 5.926, "c": 14.256}, "sites": [["Ca", "6c", 0, 0, 0.2792], ["La", "3a", 0, 0, 0], ["Ta", "3b", 0, 0, 0.5], ["O", "18f", 0.0226, 0.2814, 0.584]], "relaxed_in": "r²SCAN", "starting_structure": "a calculated one from the Alexandria database"}, "values": {"r²SCAN_gap_without_the_coupling_eV": 4.31, "r²SCAN_gap_with_the_coupling_eV": 4.29, "valence_top_at": "near k = (0.44, 0, 0.81)", "conduction_bottom_at": "Γ", "valence_spin_splitting_meV": 0, "valence_spin_splitting_coefficient_α_eV_Å": 0, "conduction_spin_splitting_meV": 0, "conduction_spin_splitting_coefficient_α_eV_Å": 0}, "ground_state": {"method": "r²SCAN", "program": "dft", "energy_above_hull_meV_per_atom": 89, "magnetic_order": "none"}, "notes_on_the_results": {"notes": ["Without the coupling, neither edge is a threefold level that lies clear of the other bands, so no split-off energy is given.", "The remaining notes are on the crystal's structure and ground state.", "The crystal lies 89 meV per atom above another structure of this formula, one from the Materials Project in space group Pc."]}, "run_times": {"this_property": ["r²SCAN+SOC single point with band energies (10 atoms, 4×4×4 k-mesh, with a search for the band edges over many further k-points): 9 s on 16 vCPUs (AMD EPYC)."]}}